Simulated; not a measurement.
{"formula": "Cs2AgBiBr6", "space_group": "Fm-3m", "property": "each d shell's own U and V, and the gap and moments with them", "method": {"name": "linear response for U and V in r²SCAN, starting from the crystal as relaxed in r²SCAN+rVV10", "program": "dft", "settings": {"element": "Ag"}, "run_in": "r²SCAN+U+V", "as_run": ["Linear response in the DFT code, in r²SCAN, gives this crystal no U. Ag has a full d shell, with every orbital at least 98% filled, and a full shell barely responds to a shift of its levels, so that a U from it would mean nothing."], "in_general": "U, the repulsion within a d shell, and V, that with the ligands' p shells, come from their occupations' response to shifted levels, self-consistently in r²SCAN, on the ground state's structure and magnetic order. A U belongs to its functional and orbitals, here the 2+ ions'. Gaps missed measured ones by 0.4 eV on average in chlorides, bromides and chalcogenides, and 1 in oxides. MnF₂'s is over 3 eV too narrow. The DFT code calculates the states, their responses and each U and V. Our own scripts take means, gaps and orbitals' shares from its outputs, and the middle of any V that it gives only as a range."}, "structure": {"cell": {"a": 11.236}, "sites": [["Cs", "8c", 0.25, 0.25, 0.25], ["Ag", "4a", 0, 0, 0], ["Bi", "4b", 0.5, 0.5, 0.5], ["Br", "24e", 0.2472, 0, 0]], "relaxed_in": "r²SCAN+rVV10", "starting_structure": "a calculated one from the Materials Project"}, "values": {"mean_U_by_linear_response_in_r²SCAN_in_eV": null, "mean_V_to_the_ligands_by_linear_response_in_r²SCAN_in_eV": null, "band_gap_by_r²SCAN+U+V_in_eV": null, "band_gap_by_r²SCAN+U_with_its_own_U_and_no_V_in_eV": null, "largest_moment_of_an_atom_by_r²SCAN+U+V_in_μB": null}, "notes_on_the_results": {"notes": ["Linear response in the DFT code, in r²SCAN, gives this crystal no U. Ag has a full d shell, with every orbital at least 98% filled, and a full shell barely responds to a shift of its levels, so that a U from it would mean nothing."]}, "run_times": {"this_calculation": ["r²SCAN+U+V ground state (10 atoms, 2×2×2 k-mesh): 8 s on 4 vCPUs (Intel Xeon)."]}}